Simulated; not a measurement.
{"formula": "YAlIrO6", "space_group": "P-31c", "property": "electronic permittivity and Born charges", "method": {"name": "HSE06 perturbation theory, with the ions held, on the structure from r²SCAN, in its magnetic order and averaged over that order's domains", "program": "dft", "known_error": "In our tests of HSE06 on 15 magnetic insulators, beside four in which it gave no value or didn't finish, the electronic permittivity was typically 6% from the measured one, and no crystal's mean error was much over 10%, except in two compounds of Eu, whose values were 20 and 51% too high, but no tested crystal had a moment on a 4d or 5d metal."}, "notes": ["The indices and the reflectance, at normal incidence, hold well below the gap and above the vibrations, and the polarisability is by Clausius and Mossotti's relation. A single permittivity is a mean over directions, and the single index and the reflectance follow from the mean electronic permittivity. The principal indices are listed lowest first, and the birefringence is their spread.", "Tensors have x along a and y in the plane of a and b, and a Born tensor is that of the atom at its site's listed position, with a row for each direction of the field.", "The structure's stability wasn't tested in HSE06.", "The values leave out spin–orbit coupling.", "The remaining notes are on the crystal's structure and ground state.", "The magnetic orders were compared without spin–orbit coupling, which is strong on Ir, and can change which is lowest.", "r²SCAN can choose the wrong magnetic order, or give one to a crystal that really has none."], "caution": "Some of these results are doubtful; see the notes after them.", "structure": {"cell": {"a": 5.009, "c": 9.732}, "sites": [["Y", "2b", 0, 0, 0], ["Al", "2c", "1/3", "2/3", 0.25], ["Ir", "2d", "2/3", "1/3", 0.25], ["O", "12i", 0.0043, 0.3643, 0.143]], "relaxed_in": "r²SCAN", "starting_structure": "a calculated one from the Alexandria database"}, "values": {"electronic_permittivity": 5.65, "refractive_index": 2.38, "principal_refractive_indices": [2.223, 2.451, 2.451], "birefringence": 0.229, "reflectance_below_the_gap": 0.166, "electronic_polarisability_Å3_per_formula_unit": 15.3, "electronic_permittivity_tensor": [[6.01, 0, 0], [0, 6.01, 0], [0, 0, 4.94]], "born_charges_e": [{"site": "Y", "mean": 4.7, "tensor": [[3.98, -1.36, 0], [1.36, 3.98, 0], [0, 0, 6.13]]}, {"site": "Al", "mean": 3.12, "tensor": [[4.36, 0, 0], [0, 4.36, 0], [0, 0, 0.62]]}, {"site": "Ir", "mean": 6.2, "tensor": [[6.75, 0, 0], [0, 6.75, 0], [0, 0, 5.1]]}, {"site": "O", "mean": -2.34, "tensor": [[-3.28, -0.03, 1.18], [-0.52, -1.75, -0.02], [1.14, -0.49, -1.98]]}]}, "ground_state": {"method": "r²SCAN", "program": "dft", "energy_above_hull_meV_per_atom": 18, "magnetic_order": "antiferromagnetic", "kind_of_order_is_decided_in_this_method": false}, "notes_on_the_results": {"notes": ["Where the gap without exact exchange is narrow or closed, as it is here, HSE06's electronic permittivity can be far off.", "The remaining notes are on the crystal's structure and ground state.", "The magnetic order is undecided, since the states that were compared may fill their orbitals differently.", "Without a U, the gap in r²SCAN of a compound with moments on an open d shell can be several times too narrow."]}, "run_times": {"this_property": ["HSE06 single point (36 atoms, 24 k-points, spin-polarised): 91 s on 16 vCPUs (AMD EPYC).", "HSE06 DFPT permittivity and Born charges with their ground state (36 atoms, 24 k-points, further k-points of its own for the field's response, spin-polarised): 16 min on 32 vCPUs (AMD EPYC).", "Together these used 8.8 vCPU-hours."]}}